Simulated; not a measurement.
{"formula": "Rb2VBr4Cl2", "space_group": "I4/mmm", "property": "refractive index and optical absorption", "method": {"name": "r²SCAN+U+rVV10 by independent particles, moved to HSE06's gap, without excitons, local fields, phonons or spin–orbit coupling", "program": "dft", "known_error": "We have no test on magnets, and in our tests on 54 other crystals with direct gaps over 1.2 eV, it missed the refractive index measured below the gap by 3% on average."}, "notes": ["HSE06 can hold up moments and open a false gap in a compound that is really a metal, as many with one d electron or a mixed valence are.", "The onsets share the error of HSE06's gap. In our tests on 44 magnetic insulators of 3d metals, HSE06 missed the measured gap, mostly an edge of absorption, by 0.7 eV on average, and was usually too wide.", "The remaining notes are on the crystal's structure and ground state.", "In our tests on five chlorides and bromides, the gap in r²SCAN with a U was up to 1.5 eV too narrow.", "r²SCAN+U+rVV10 can choose the wrong magnetic order, or give one to a crystal that really has none.", "A U can give moments to a compound with one d electron that really has none, as it does the metal SrVO₃, and VO₂, whose ions really pair."], "caution": "Some of these results are doubtful; see the notes after them.", "structure": {"cell": {"a": 7.432, "c": 9.572}, "sites": [["Rb", "4d", 0, 0.5, 0.25], ["V", "2a", 0, 0, 0], ["Br", "8h", 0.2396, 0.2396, 0], ["Cl", "4e", 0, 0, 0.2359]], "relaxed_in": "r²SCAN+U+rVV10 (U = 1 eV on V)", "starting_structure": "a calculated one, made by putting other elements into a structure from the Materials Project or the Crystallography Open Database and relaxing it with the learned potential PET-OMat"}, "values": {"refractive_index_at_long_wavelengths": 2.03, "electronic_permittivity": 4.14, "refractive_index_at_589_nm": 2.36, "refractive_index_at_589_nm_by_polarisation": {"across c": 2.24, "along c": 2.57}, "birefringence_at_long_wavelengths": 0.089, "birefringence_at_589_nm": 0.346, "abbe_number": null, "onset_of_direct_absorption_at_1_per_μm_eV": 2.15, "onset_above_band_gap_eV": 0.39, "onset_of_direct_absorption_at_10_per_μm_eV": 2.48, "direct_absorption_at_589_nm_per_μm": 0.52, "efficiency_of_an_ideal_solar_cell_0.5_μm_thick_by_direct_absorption_percent": 16.1}, "ground_state": {"method": "r²SCAN+U+rVV10", "program": "dft", "energy_above_hull_meV_per_atom": 8, "magnetic_order": "antiferromagnetic"}, "notes_on_the_results": {"notes": ["Every transition is moved up by 0.95 eV, which makes the least direct gap 1.75 eV, as in HSE06. That is also its band gap.", "The transition across r²SCAN+U+rVV10's least direct gap is forbidden or nearly so: its Kane energy 2|p|²/m is under 0.01 eV. The first transition at that point whose mean Kane energy is 1 eV or more lies 2.87 eV higher.", "Direct absorption that is under 1 per μm, but can still matter in a thick piece, begins at the least direct gap of 1.75 eV.", "Some polarisation reaches 1 per μm at 2.09 eV, and at 2.22 eV all of them do, a spread of 0.13 eV. By axis, it is first reached at 2.21 eV across c and 2.09 eV along c.", "Up to 9 eV, the mean ε₂, smoothed by 0.1 eV, has peaks of 3.1 at 2.6 eV, 3.9 at 4.6 eV, 1.7 at 6.1 eV and 1.8 at 6.8 eV.", "Light of 589 nm lies above the direct gap, so the index there is the real part of a complex one, which we haven't tested and which can change fast with the wavelength. The mean index rises by 0.3579 from 656 to 486 nm, for an Abbe number of 3.8, which doesn't count, since the crystal absorbs at or near those wavelengths.", "Sunlight (AM1.5G) offers 21.0 mA/cm² above the band gap of 1.75 eV, of which a film 500 nm thick on a mirror, with no reflection at its front, absorbs 12.1. With only the radiative loss of a perfect absorber with that gap, a film's efficiency would be 16.1%. That is as uncertain as the absorption near the edge.", "The shift exceeds the gap that it corrects, so the strength of the absorption near the edge is uncertain. Where that absorption is strong, the index is uncertain too, even at long wavelengths. In a magnet one shift for all transitions is crude, and those within an ion's own shell, which colour many such crystals, are missing.", "The order of its spins splits polarisations that the given structure makes alike, so the spread of the onsets is unsure, and the birefringence may owe something to that order.", "The remaining notes are on the crystal's structure and ground state.", "The spins lie 7.1 Å or more apart and hardly couple, so they would be paramagnetic at all but the lowest temperatures."]}, "run_times": {"this_property": ["HSE06 single point with band energies (18 atoms, 16 k-points, bands at 6 k-points, spin-polarised): 61 s on 16 vCPUs (Intel Xeon).", "r²SCAN+U+rVV10 single point with independent-particle optics (18 atoms, 72 k-points, 36-point k-mesh for the optics, 176 bands, k·p interpolation between the k-points, spin-polarised): 2.9 min on 16 vCPUs (Intel Xeon).", "r²SCAN+U+rVV10 single point with independent-particle optics (18 atoms, 72 k-points, 1 k-point for the optics, 39 empty bands, spin-polarised): 44 s on 16 vCPUs (Intel Xeon).", "Together these used 75 vCPU-minutes."]}}